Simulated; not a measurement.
{"formula": "CaNi2As2", "space_group": "I4/mmm", "property": "Bader charges", "method": {"name": "r²SCAN, with Bader's analysis of the density", "program": "our DFT code", "known_error": "In our tests on over 100 crystals, our DFT code's and VASP's mean charges of an element differed by 0.01 e in the median, and by about 0.3 e at most, in perchlorates, where our DFT code's match a calculation with all the electrons."}, "notes": ["A Bader charge is not an oxidation state: in a salt it's usually smaller, and in an alloy it also counts how the atoms share the space.", "Our own script averages the atoms' charges, and gives any maximum of the density on a bond between two like atoms of a non-metal or metalloid to those atoms.", "Electrons between the atoms, as in an electride, count as an atom's unless the density has a maximum there."], "values": {"mean_charges_e": {"Ca": 1.41, "Ni": -0.06, "As": -0.65}, "mean_basin_volumes_Å3": {"Ca": 13.2, "Ni": 13.4, "As": 20.8}}, "structure": {"cell": {"a": 4.065, "c": 9.884}, "sites": [["Ca", "2a", 0, 0, 0], ["Ni", "4d", 0, 0.5, 0.25], ["As", "4e", 0, 0, 0.3675]], "relaxed_in": "r²SCAN", "starting_structure": "a calculated one from the Materials Project"}, "ground_state": {"method": "r²SCAN", "program": "our DFT code", "energy_above_hull_meV_per_atom": 0, "magnetic_order": "none"}, "run_times": {"this_property": ["Our DFT code, r²SCAN single point with Bader charges (5 atoms, 1,125 k-points): 12 s on 4 vCPUs (AMD EPYC)."]}}